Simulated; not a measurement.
{"reaction": "[Zn(H₂O)₆]²⁺ + C₂H₂N₃⁻ ⇌ [Zn(C₂H₂N₃)(H₂O)₅]⁺ + H₂O", "what": "Binding of C₂H₂N₃⁻, to give Zn(II) with 1 × 1,2,4-triazole, at a net charge of +1", "ligand": {"name": "1,2,4-triazole", "as_a_neutral_molecule": "C₂H₃N₃", "SMILES_without_its_movable_protons,_and_with_its_donors_numbered": "c1[n:3]c[n-:1][n:2]1"}, "about": "An equilibrium in water at 25 °C and infinite dilution, of the sort that decides what wet etches, cleans and polishes dissolve and keep in solution. A complex here has one central atom, and is given in its lowest form found, with whatever number of bound waters that has. Ions and ligands are crossed to fill series, so many of these species would really precipitate, polymerise or react further, or form too slowly to be seen, and none of that is considered.", "series": ["Binding of C₂H₂N₃⁻, to give M(II) with 1 × 1,2,4-triazole, at a net charge of +1", "Binding of L, with a charge of −1, to give Zn(II) with 1 × L, at a net charge of +1", "Binding of C₂H₂N₃⁻, to give Zn(II) with n × 1,2,4-triazole, at a net charge of +2 − n"], "method": {"solvent": "There are two models of the water, both inside a continuum. The fuller one gives each solute 12 explicit outer waters, beyond any that are bound to its centre. The other has no outer waters. The continuum has no hydrogen bonds, and hydrates small or highly charged ions too weakly, so without outer waters a reaction that neutralises charge is often too favourable by many powers of ten.", "structures": "The learned potential OrbMol-v2, with a cheap continuum and corrections from DFT, searched the number of bound waters, the donors, the protons' places, the shape and the conformation. The lowest forms were then relaxed in B3LYP-D4 by PySCF, in C-PCM water with SMD's radii, with def2-SVP on H to F, def2-TZVP on heavier atoms (less the main groups' f functions), and diffuse functions on N, chalcogens and halogens. They were ranked by their free energy in ωB97M-V, the main method, less 8 kJ/mol for each bound water, which is our estimate of its gain from outer waters. The lowest was given outer waters, as were any close second and any likely form with one or two more bound waters, which may last only among outer ones. The lowest of those was then taken, by that method and the potential's vibrations, or by DFT's own where those were in doubt. It's used in every method. The model with no outer waters uses the form from which that cluster was begun, which needn't be its own lowest. Except under its clusters, a species is described below as it is with no outer waters.", "outer_waters": "The learned potential searched about 250 arrangements of the outer waters on that form, and B3LYP-D4 relaxed the whole of the likeliest cluster in which the solute keeps its protons and ligands. Its vibrations are from one-sided differences of DFT's forces, less the potential's estimate of their anharmonic error. A solute X has the chemical potential of X(H₂O)₁₂, less that of (H₂O)₁₂ at a twelfth of the liquid's concentration. One minimum so stands for the liquid's many arrangements. Bound waters may come off as it relaxes, which leaves more than 12 outer ones, and those further ones are subtracted at water's own chemical potential. The solute's conformation isn't searched again among the waters, so it may keep an inner hydrogen bond that they would really open. A free ligand, or an ion with only water's ligands, usually has the mean of two or three independent searches. Any CCSD(T) value with outer waters is ωB97M-V's, plus what CCSD(T) changes in the reaction without them, in which each proton is for this counted as H₃O⁺ less H₂O. There is none if a species has another form among the waters.", "free_energies": "All methods share the terms for nuclear motion: a rigid rotor with B3LYP-D4's unscaled harmonic vibrations, from differences of its forces, with Grimme's free-rotor entropy for modes under about 100 cm⁻¹. Small imaginary wavenumbers, which waters' nearly free turns often give, count as real. The terms include the spin's multiplicity and the symmetry number, which for a complex and its clusters is that of its donors on the nearest ideal polyhedron, halved if it's chiral and its ligand isn't. A linear complex has the whole molecule's, if that is larger. Other forms, conformers and orbital degeneracy aren't counted. Solutes are at 1 mol/L, and water is the pure liquid.", "energies": "Final energies are single points by PySCF, in the def2-TZVPD basis with density fitting, in SMD's continuum of water at 25 °C, with SMD18's radii for Br and I and at least 2 Å for each metal. Elements past Kr have def2's scalar-relativistic core potentials, and there is no other relativity, no spin–orbit coupling and no counterpoise correction. The second continuum is C-PCM, with 1.2 times the van der Waals radii (1.32 Å for H, and at least 2.4 Å for metals) and no surface tensions. The values in a vacuum are on the same structures. There most ions with two or more negative charges don't bind their last electrons, which only the basis holds in. CCSD(T) is a composite estimate of its basis limit in a vacuum, with ωB97M-V's solvation energy added: Hartree–Fock in quadruple zeta, MP2's correlation extrapolated from triple and quadruple zeta (both by PySCF), and Psi4's DLPNO-CCSD(T) less its local MP2 in triple zeta, with its normal cut-offs, but for a tight one on pairs and looser ones on triples. The bases are jun-cc-pV(n+d)Z for H, B to F and Al to Cl, cc-pwCVnZ for the d block, and aug-cc-pwCVnZ less its highest diffuse shell for the heavier p block, with core potentials from Cu on. The d block's outer cores and the heavier p block's d shells are correlated, and other cores are frozen. On 14 small reactions of ours, the local approximation was 0.014 eV (0.6% of their mean size) from canonical CCSD(T) on average, and at most 0.04 eV (3%), and bound every complex a little too weakly.", "water": "With outer waters, a water molecule's chemical potential is the step from (H₂O)₁₂ to (H₂O)₁₃, by the means of about 16 searches of each. Without them, it's that of one molecule in the continuum, at 55.34 mol/L.", "properties": "Charges, spins and Wiberg's bond orders are of ωB97M-V's orbitals in SMD, in intrinsic atomic orbitals that are built on the free atoms' Hartree–Fock orbitals. The frontier levels are that calculation's too, where the lowest empty one is often a diffuse state, and the dipole is about the centre of mass.", "tests": "Of 464 species that were searched again with twice the starts, 13 came out over 14 kJ/mol lower with outer waters, which is 2.5 powers of ten in a constant, and 13 as much higher. The largest fall was 25 kJ/mol. Of 925 searches of outer waters on ions that had several, 1 ended over 25 kJ/mol above their middle one, or the lower of two. Such a stray is left out, but wouldn't be noticed in a complex with a ligand, which nearly always has only one. In 189 reactions with no outer waters, ωB97M-V/def2-QZVPPD was 2.9 kJ/mol from the main method on average (4.2% of their free energies' mean size). In 189 reactions with no outer waters, ωB97M-V by Psi4 was 0.9 kJ/mol from the main method on average (1.3% of their free energies' mean size).", "runs": "The runs below include those on rival forms, whose warnings needn't apply to the forms that are used."}, "results": [{"model": "with 12 outer waters", "equation": "[Zn(H₂O)₆]²⁺ + C₂H₂N₃⁻ ⇌ [Zn(C₂H₂N₃)(H₂O)₅]⁺ + H₂O", "known_error": "Against 553 binding constants that were measured, or follow from measured constants, ωB97M-V's values with 12 outer waters were 2.5 powers of ten off on average (50% of their mean size), with a mean error of +1.8. The other methods' average misses were: PBE0-D3(BJ) 3.3, r²SCAN-D4 2.9, CCSD(T) 2.5 (on 131). Between like-charged cases that differ only in the ion or the ligand, the 2741 changes were off by 67% of their measured mean size, and 92% of the 1754 of a power of ten or more had the right sign. Within one oxidation state, the 2708 changes were off by 67% of their measured mean size, and 92% of the 1736 of a power of ten or more had the right sign. The check of ωB97M-V, whose marks were 2 powers of ten, 50% and 85%, was missed. For the 270 with a ligand that we class, like this one, as binding by one donor, the mean error was +0.3, with a standard deviation of 1.9. For the 137 with this case's charges, the mean error was +1.3, with a standard deviation of 2.0. For the 45 with this ion, the mean error was +2.7, with a standard deviation of 2.1. Too few have this ligand to give an error for those.", "scatter": "Independent searches of one solute's outer waters scatter by about 6 kJ/mol, which here is a standard deviation of about 1.3 in the value.", "log₁₀ K of binding": {"ωB97M-V": 4.9, "PBE0-D3(BJ)": 5.7, "r²SCAN-D4": 5.2, "CCSD(T)": 4.9}, "agreement": "The 4 methods agree in sign, and span 0.8, or 16% of ωB97M-V's value. They share the structures and the model of the water, whose errors aren't in that spread."}, {"model": "with no outer waters", "equation": "[Zn(H₂O)₆]²⁺ + C₂H₂N₃⁻ ⇌ [Zn(C₂H₂N₃)(H₂O)₅]⁺ + H₂O", "known_error": "Against 553 binding constants that were measured, or follow from measured constants, ωB97M-V's values with no outer waters were 9.3 powers of ten off on average (185% of their mean size), with a mean error of +9.3. The other methods' average misses were: PBE0-D3(BJ) 10.0, r²SCAN-D4 10.1, LC-ωPBE-D3(BJ) 10.4, CCSD(T) 9.1 (on 188). Between like-charged cases that differ only in the ion or the ligand, the 2741 changes were off by 121% of their measured mean size, and 93% of the 1754 of a power of ten or more had the right sign. Within one oxidation state, the 2708 changes were off by 120% of their measured mean size, and 93% of the 1736 of a power of ten or more had the right sign. The check of ωB97M-V, whose marks were 2 powers of ten, 50% and 85%, was missed. For the 270 with a ligand that we class, like this one, as binding by one donor, the mean error was +6.9, with a standard deviation of 5.1. For the 137 with this case's charges, the mean error was +7.7, with a standard deviation of 4.2. For the 45 with this ion, the mean error was +8.0, with a standard deviation of 5.3. Too few have this ligand to give an error for those.", "log₁₀ K of binding": {"ωB97M-V": 8.5, "PBE0-D3(BJ)": 9.6, "r²SCAN-D4": 9.1, "LC-ωPBE-D3(BJ)": 9.8, "CCSD(T)": 8.5}, "agreement": "The 5 methods agree in sign, and span 1.3, or 15% of ωB97M-V's value. They share the structures and the model of the water, whose errors aren't in that spread.", "in_another_continuum": {"ωB97M-V in C-PCM": 11.2}}], "free_energy's_parts_kJ_per_mol": {"ωB97M-V energy in a vacuum": -845.8, "ωB97M-V SMD solvation": 774.7, "B3LYP-D4 nuclear motion, with spin and symmetry": 22.7, "total with no outer waters": -48.4, "ωB97M-V change to the model with outer waters": 20.2, "total with 12 outer waters": -28.2}, "species": [{"species": "[Zn(H₂O)₆]²⁺", "spin": "singlet", "coordination_number": 6, "shape": "octahedral", "bonds_to_the_centre": [{"donor": "H₂O", "B3LYP-D4_lengths_Å": [2.12, 2.12, 2.121, 2.125, 2.128, 2.128], "ωB97M-V_bond_orders": [0.11, 0.11, 0.11, 0.11, 0.11, 0.11]}], "ωB97M-V_charges_e": {"Zn": 1.58, "H₂O, on average": 0.07}, "most_positive_proton": {"on": "O", "ωB97M-V_charge_e": 0.436, "B3LYP-D4_bond_length_Å": 0.971}, "ωB97M-V_levels_eV": {"highest filled": -12.048, "lowest empty": 0.319}, "ωB97M-V_dipole_D": 6.14, "ωB97M-V_SMD_solvation_energy_kJ_per_mol": -912.2, "CCSD_T1_diagnostic": 0.0096, "B3LYP-D4_zero_point_energy_kJ_per_mol": 382.4, "B3LYP-D4_symmetric_stretch_of_the_bonds_to_the_centre_cm⁻¹": 347, "symmetry_number": 24, "searched": {"relaxations by the learned potential": 264, "constitutions ranked by DFT": 9, "forms that DFT began to relax": 6}, "other_forms": [{"form": "[Zn(H₂O)₅]²⁺", "spin": "singlet", "shape": "trigonal bipyramidal", "donors": {"H₂O": 5}, "free_energy_above_it_with_no_outer_waters_kJ_per_mol": {"ωB97M-V": 15.4, "PBE0-D3(BJ)": 12.4, "r²SCAN-D4": 18.5, "LC-ωPBE-D3(BJ)": 10.0}}], "its_clusters_with_outer_waters": [{"hydrogen_bonds_given_to_the_outer_waters": 12, "hydrogen_bonds_taken_from_them": 5, "ωB97M-V_charge_on_them_e": 0.56, "B3LYP-D4_bonds_to_the_centre_Å": {"H₂O": [2.102, 2.126, 2.15, 2.161, 2.169, 2.171]}, "ωB97M-V_chemical_potential_less_that_with_no_outer_waters_kJ_per_mol": -14.2}, {"hydrogen_bonds_given_to_the_outer_waters": 12, "hydrogen_bonds_taken_from_them": 5, "ωB97M-V_charge_on_them_e": 0.54, "B3LYP-D4_bonds_to_the_centre_Å": {"H₂O": [2.125, 2.137, 2.139, 2.141, 2.162, 2.184]}, "ωB97M-V_chemical_potential_less_that_with_no_outer_waters_kJ_per_mol": -15.3}, {"hydrogen_bonds_given_to_the_outer_waters": 11, "hydrogen_bonds_taken_from_them": 4, "ωB97M-V_charge_on_them_e": 0.56, "B3LYP-D4_bonds_to_the_centre_Å": {"H₂O": [2.119, 2.123, 2.126, 2.138, 2.162, 2.198]}, "ωB97M-V_chemical_potential_less_that_with_no_outer_waters_kJ_per_mol": -17.9}]}, {"species": "C₂H₂N₃⁻", "spin": "singlet", "ωB97M-V_most_negative_donor's_charge_e": -0.59, "ωB97M-V_levels_eV": {"highest filled": -8.718, "lowest empty": 1.542}, "ωB97M-V_dipole_D": 2.23, "ωB97M-V_SMD_solvation_energy_kJ_per_mol": -270.0, "CCSD_T1_diagnostic": 0.0133, "B3LYP-D4_zero_point_energy_kJ_per_mol": 122.0, "symmetry_number": 2, "searched": {"relaxations by the learned potential": 132, "constitutions ranked by DFT": 1, "forms that DFT began to relax": 1}, "its_clusters_with_outer_waters": [{"hydrogen_bonds_given_to_the_outer_waters": 0, "hydrogen_bonds_taken_from_them": 5, "ωB97M-V_charge_on_them_e": -0.41, "ωB97M-V_chemical_potential_less_that_with_no_outer_waters_kJ_per_mol": -3.3}, {"hydrogen_bonds_given_to_the_outer_waters": 0, "hydrogen_bonds_taken_from_them": 5, "ωB97M-V_charge_on_them_e": -0.39, "ωB97M-V_chemical_potential_less_that_with_no_outer_waters_kJ_per_mol": -5.6}, {"hydrogen_bonds_given_to_the_outer_waters": 0, "hydrogen_bonds_taken_from_them": 5, "ωB97M-V_charge_on_them_e": -0.4, "ωB97M-V_chemical_potential_less_that_with_no_outer_waters_kJ_per_mol": -9.1}]}, {"species": "[Zn(C₂H₂N₃)(H₂O)₅]⁺", "spin": "singlet", "coordination_number": 6, "shape": "octahedral", "opposite_each_other": ["H₂O and H₂O", "H₂O and H₂O", "H₂O and ring N (like atom 1) of C₂H₂N₃"], "bonds_to_the_centre": [{"donor": "ring N (like atom 1) of C₂H₂N₃", "B3LYP-D4_lengths_Å": [2.038], "ωB97M-V_bond_orders": [0.2]}, {"donor": "H₂O", "B3LYP-D4_lengths_Å": [2.144, 2.148, 2.17, 2.176, 2.195], "ωB97M-V_bond_orders": [0.11, 0.1, 0.09, 0.1, 0.09]}], "ωB97M-V_charges_e": {"Zn": 1.56, "C₂H₂N₃": -0.79, "H₂O, on average": 0.05}, "most_positive_proton": {"on": "O", "ωB97M-V_charge_e": 0.433, "B3LYP-D4_bond_length_Å": 0.971}, "ωB97M-V_levels_eV": {"highest filled": -9.541, "lowest empty": 0.418}, "ωB97M-V_dipole_D": 17.3, "ωB97M-V_SMD_solvation_energy_kJ_per_mol": -376.7, "CCSD_T1_diagnostic": 0.0117, "B3LYP-D4_zero_point_energy_kJ_per_mol": 449.0, "symmetry_number": 4, "searched": {"relaxations by the learned potential": 528, "constitutions ranked by DFT": 75, "forms that DFT began to relax": 15}, "other_forms": [{"form": "[Zn(C₂H₂N₃)(H₂O)₄]⁺", "spin": "singlet", "shape": "trigonal bipyramidal", "donors": {"ring N (like atom 1) of C₂H₂N₃": 1, "H₂O": 4}, "free_energy_above_it_with_no_outer_waters_kJ_per_mol": {"ωB97M-V": -2.5, "PBE0-D3(BJ)": -5.8, "r²SCAN-D4": 0.0, "LC-ωPBE-D3(BJ)": -8.5}}, {"form": "[Zn(C₂H₃N₃)(OH)(H₂O)₂]⁺", "spin": "singlet", "shape": "tetrahedral", "donors": {"ring N (like atom 3) of C₂H₃N₃": 1, "H₂O": 2, "OH": 1}, "the_ligands'_movable_protons_are_on": {"ring N (like atom 1)": 1}, "free_energy_above_it_with_no_outer_waters_kJ_per_mol": {"ωB97M-V": 4.6, "PBE0-D3(BJ)": -1.1, "r²SCAN-D4": 11.0, "LC-ωPBE-D3(BJ)": -13.1}}], "B3LYP-D4_harmonic_wavenumbers_cm⁻¹": "46 50 64 81 86 94 99 107 111 127 129 142 154 165 172 200 206 226 277 278 291 325 391 395 402 404 414 531 533 540 545 556 674 704 889 896 915 993 1034 1100 1190 1216 1318 1337 1431 1531 1573 1578 1581 1582 1590 3192 3240 3249 3749 3751 3752 3753 3801 3825 3827 3829 3830", "B3LYP-D4_atoms_Å": "Zn 0.000 0.000 0.000; C -2.577 -0.156 -3.146; N -3.313 -1.047 -2.440; C -2.617 -1.155 -1.296; N -1.526 -0.383 -1.296; N -1.497 0.267 -2.497; H -2.832 0.189 -4.149; H -2.890 -1.789 -0.453; O -0.650 -1.287 1.593; O -1.048 1.629 0.991; O 1.225 -1.653 -0.689; O 0.790 1.296 -1.586; O 1.711 0.525 1.180; H -1.006 -0.820 2.366; H 0.040 -1.874 1.942; H -0.476 2.342 1.319; H -1.700 2.068 0.420; H 2.179 -1.474 -0.689; H 1.018 -1.938 -1.594; H 0.021 1.158 -2.209; H 0.781 2.238 -1.358; H 2.218 1.277 0.831; H 1.514 0.755 2.103", "forms_compared_with_outer_waters": {"about": "Each is from its own search, and as DFT left it. Their free energies are by ωB97M-V and the learned potential's vibrations, and are unsure by about 10 kJ/mol. ", "forms": [{"form": "[Zn(C₂H₂N₃)(H₂O)₅]⁺", "spin": "singlet", "shape": "octahedral", "donors": {"ring N (like atom 1) of C₂H₂N₃": 1, "H₂O": 5}, "free_energy_kJ_per_mol": 0}, {"form": "[Zn(C₂H₂N₃)(H₂O)₄]⁺", "spin": "singlet", "shape": "trigonal bipyramidal", "donors": {"ring N (like atom 1) of C₂H₂N₃": 1, "H₂O": 4}, "free_energy_kJ_per_mol": 5}]}, "its_clusters_with_outer_waters": [{"hydrogen_bonds_given_to_the_outer_waters": 9, "hydrogen_bonds_taken_from_them": 5, "ωB97M-V_charge_on_them_e": 0.26, "B3LYP-D4_bonds_to_the_centre_Å": {"ring N (like atom 1) of C₂H₂N₃": [2.067], "H₂O": [2.11, 2.116, 2.19, 2.201, 2.27]}, "ωB97M-V_chemical_potential_less_that_with_no_outer_waters_kJ_per_mol": -10.6}], "the_first_cluster's_B3LYP-D4_atoms_Å": "Zn 0.000 0.000 0.000; C -2.383 -0.451 -3.343; N -2.800 -1.598 -2.763; C -2.160 -1.582 -1.578; N -1.404 -0.498 -1.433; N -1.544 0.240 -2.577; H -2.696 -0.115 -4.331; H -2.235 -2.362 -0.822; O -0.781 -1.248 1.520; O -1.179 1.761 0.555; O 1.326 -1.697 -0.452; O 1.030 1.068 -1.717; O 1.564 0.713 1.225; H -1.225 -0.832 2.306; H -0.054 -1.801 1.888; H -0.758 2.403 1.177; H -1.404 2.279 -0.256; H 2.099 -1.403 -0.991; H 0.925 -2.471 -0.929; H 0.357 0.907 -2.410; H 1.105 2.051 -1.677; H 1.854 1.623 0.980; H 1.269 0.794 2.162; O 0.524 1.272 3.746; H 0.343 2.186 3.420; H 1.077 1.373 4.535; O -1.905 -0.077 3.685; H -2.542 0.498 3.199; H -1.108 0.479 3.836; O 3.252 -0.510 -2.012; H 3.994 -0.163 -1.494; H 2.572 0.204 -1.999; O 2.169 3.356 0.667; H 1.801 3.625 -0.207; H 3.043 3.767 0.739; O 0.890 3.827 -1.697; H 1.224 4.262 -2.495; H -0.079 3.691 -1.833; O -0.574 -4.169 -4.138; H -1.564 -4.123 -4.166; H -0.274 -3.437 -4.698; O -3.531 1.320 1.932; H -3.877 2.190 2.182; H -2.740 1.510 1.373; O 0.027 3.505 2.304; H -0.341 4.380 2.498; H 0.860 3.649 1.792; O -3.309 -3.962 -4.010; H -3.763 -3.810 -4.852; H -3.256 -3.062 -3.569; O 0.283 -3.924 -1.551; H -0.019 -3.986 -2.494; H 0.922 -4.644 -1.445; O 1.519 -2.702 2.093; H 2.123 -2.191 2.653; H 1.682 -2.376 1.177; O -1.662 2.924 -1.874; H -2.509 3.328 -2.113; H -1.649 2.019 -2.290"}], "run_times": ["a search by a learned potential (OrbMol-v2, with a cheap continuum), with single points by B3LYP-D4 in C-PCM water in PySCF, 4 runs (3 to 23 atoms): 18 to 642 s each on 8 vCPUs (AMD EPYC).", "relaxation of the likeliest forms by B3LYP-D4 in C-PCM water, in PySCF, 4 runs (19 to 23 atoms): 211 to 826 s each on 8 vCPUs (AMD EPYC).", "a search by a learned potential (OrbMol-v2, with a cheap continuum), with single points and forces by B3LYP-D4 in C-PCM water in PySCF, 3 runs (19 to 23 atoms): 164 to 901 s each on 8 vCPUs (AMD EPYC, Intel Xeon).", "relaxation of the likeliest forms by B3LYP-D4 in C-PCM water, in PySCF, 2 runs (3 to 7 atoms): 17 to 32 s each on 4 vCPUs (AMD EPYC).", "vibrations by B3LYP-D4 in C-PCM water, in PySCF, 2 runs (3 to 7 atoms): 5 to 80 s each on 4 vCPUs (AMD EPYC).", "def2-TZVPD single points in PySCF, in four functionals in SMD water, and in ωB97M-V also in C-PCM and a vacuum, 13 runs (3 to 23 atoms): 11 to 1,003 s each on 4 vCPUs (AMD EPYC, Intel Xeon).", "vibrations by B3LYP-D4 in C-PCM water, in PySCF, 5 runs (16 to 23 atoms): 155 to 658 s each on 16 vCPUs (AMD EPYC, Intel Xeon).", "a search of outer waters by a learned potential (OrbMol-v2, with a cheap continuum), 8 runs (43 to 59 atoms): 676 to 1,258 s each on 32 vCPUs (AMD EPYC).", "relaxation with outer waters by B3LYP-D4 in C-PCM water, in PySCF, 8 runs (43 to 59 atoms): 467 to 856 s each on 16 vCPUs (AMD EPYC, Intel Xeon).", "vibrations with outer waters by B3LYP-D4 in C-PCM water, in PySCF, 12 runs (43 to 59 atoms): 1,155 to 2,474 s each on 32 vCPUs (AMD EPYC, Intel Xeon).", "def2-TZVPD single points in PySCF, in three functionals in SMD water, 6 runs (43 to 55 atoms): 516 to 1,275 s each on 16 vCPUs (AMD EPYC, Intel Xeon).", "def2-TZVPD single points in PySCF, in three functionals in SMD water, 2 runs (56 to 59 atoms): 732 to 1,024 s each on 32 vCPUs (AMD EPYC)."]}